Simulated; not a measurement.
{"formula": "CsCaMnCl6", "space_group": "C2", "property": "orbital make-up of the electronic states", "method": {"name": "r²SCAN+U+rVV10 (U = 1.7 eV on Mn), with Löwdin's projections of the states", "program": "our DFT code", "known_error": "In our tests on eleven compounds of Cr to Ni, VASP's U, which acts on other orbitals than our DFT code's, gave the d states 1 to 9 points more of the valence edge, in one made the lowest empty state another band's, and moved the d states' centre up by up to 0.4 eV and the anion's p down by up to 0.6 in the five where those were compared, while another choice of orbitals often changes a share by 10 to 60% of itself."}, "notes": ["Our DFT code projects the states on free atoms' orbitals, made orthogonal by Löwdin's method, and our own script averages over energy, so counts and shares are approximate.", "A shell's centre is the mean energy of the middle 80% of its filled states, over all its element's atoms, and its marks are the means around their 10% and 90% points. Its count includes its share of the bonds, so a formally empty shell has one too.", "Energies are from the valence-band top, and states are counted down to −12 eV, or −17 for Cs 5p and Cl 3p. A shell may have gaps between its marks, so its centre is a mean and needn't be a level. Weight in a distant band can pull a mark far out, and the centre too.", "The U lowers the filled states of the shell that it acts on and raises the empty ones, so these figures depend on its size.", "The shares of the highest filled and the lowest empty state are means over any states that are degenerate with them. Those within 0.3 eV can differ, since a flatter band nearby can outweigh that state.", "The rest of the states lies in shells that aren't named, such as most elements' outer s, or in no orbital, as between the atoms. Most metals' empty p shells aren't projected on, so their neighbours' counts and shares take in part of that weight.", "The empty d shell of Ca is projected on for the shares, and not for the counts.", "The empty d shell of Cs isn't projected on, so the other atoms' shares take in part of that weight.", "The d shell of Ca is wide enough to take in part of the neighbours' states, so its weight in the filled states can be too high.", "These states are calculated without spin–orbit coupling, which would split Cs 5p.", "The remaining notes are on the crystal's structure and ground state.", "In our tests on five chlorides and bromides, the gap in r²SCAN with a U was up to 1.5 eV too narrow.", "r²SCAN+U+rVV10 can choose the wrong magnetic order, or give one to a crystal that really has none."], "caution": "The crystal's structure or ground state is in some doubt; see the notes after the results.", "structure": {"cell": {"a": 6.959, "b": 11.014, "c": 7.641, "beta": 93.46}, "sites": [["Cs", "2a", 0, 0, 0], ["Ca", "2b", 0, 0.6735, 0.5], ["Mn", "2b", 0, 0.3213, 0.5], ["Cl", "4c", 0.1437, 0.4709, 0.6747], ["Cl", "4c", 0.165, 0.176, 0.6712], ["Cl", "4c", 0.2207, 0.8103, 0.7154]], "relaxed_in": "r²SCAN+U+rVV10 (U = 1.7 eV on Mn)", "starting_structure": "a calculated one from the Alexandria database"}, "values": {"filled_shells": {"Cs 5p": {"electrons_per_atom": 6.0, "centre_eV": -6.41, "lower_mark_eV": -6.5, "upper_mark_eV": -6.1}, "Mn 3d": {"electrons_per_atom": 5.0, "centre_eV": -3.71, "lower_mark_eV": -4.6, "upper_mark_eV": -1.4}, "Cl 3p": {"electrons_per_atom": 5.6, "centre_eV": -1.78, "lower_mark_eV": -3.4, "upper_mark_eV": -0.8}}, "shares_within_0.3_eV_of_the_valence_band_top_percent": {"Cl 3p": 75, "Mn 3d": 22, "Ca 3d": 1, "the rest": 2}, "shares_within_0.3_eV_of_the_conduction_band_bottom_percent": {"Cl 3p": 57, "Mn 3d": 39, "Ca 3d": 1, "the rest": 3}, "shares_of_the_highest_filled_state_percent": {"Cl 3p": 76, "Mn 3d": 22, "Ca 3d": 1, "the rest": 2}, "shares_of_the_lowest_empty_state_percent": {"Cl 3p": 56, "Mn 3d": 40, "Ca 3d": 1, "the rest": 4}, "other_spins_edge_below_the_valence_band_top_eV": 0.61, "other_spins_edge_above_the_conduction_band_bottom_eV": 2.59, "top_and_bottom_have_opposite_spins": false}, "ground_state": {"method": "r²SCAN+U+rVV10", "program": "our DFT code", "energy_above_hull_meV_per_atom": 71, "magnetic_order": "ferromagnetic", "kind_of_order_is_decided_in_this_method": false}, "notes_on_the_results": {"notes": ["The highest energy at which Cs 5p holds most of the states is −6.34 eV, and the next band begins 1.60 eV above that.", "The remaining notes are on the crystal's structure and ground state.", "The magnetic order is undecided, since the lowest states are too close to rank with confidence.", "The gap depends on the order: in r²SCAN+U+rVV10 and on the same k-points, another state, with opposed spins and no net moment, has a gap that is 0.06 eV wider.", "The electrons with a U may settle in several states, and this is the lowest that a search found in this cell."]}, "run_times": {"this_property": ["Our DFT code, r²SCAN+U+rVV10 single point with density of states, 2 runs (9 atoms, 100 k-points, 800-point k-mesh for the density of states, spin-polarised): 50 to 53 s each on 16 vCPUs (AMD EPYC).", "Of these, the runs added for the analysis of the shells (methods run: r²SCAN+U+rVV10) used 13 vCPU-minutes.", "Of these, the runs added for the analysis of the band edges (methods run: r²SCAN+U+rVV10) used 14 vCPU-minutes.", "A calculation may also rest on runs that weren't added for it."]}}